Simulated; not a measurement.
{"formula": "Sn2SeS3", "space_group": "Pmn2_1", "property": "electric field gradients and quadrupole couplings", "method": {"name": "r²SCAN+rVV10", "program": "dft", "known_error": "In our tests on 74 crystals, 83 quadrupole couplings of various elements lay typically 10% from the measured ones, and within 25% four times in five, though small ones can be far off."}, "notes": ["The gradients are for atoms at rest. Vzz is the tensor's principal value of largest size. A coupling is the size of eQVzz/h, for the isotope's tabulated quadrupole moment Q (Stone, IAEA, INDC(NDS)-0833, 2021). A site's number counts its element's sites in the structure's order.", "Spin–orbit coupling is left out, which can move the gradients at and beside Sn. In our tests it moved some heavy elements' by next to nothing, and Bi's in Bi₂Se₃ by over half.", "The remaining notes are on the crystal's structure and ground state.", "The gap in r²SCAN+rVV10 is typically 20 to 30% too narrow, by our tests."], "values": {"sites": {"Sn1": {"Vzz_1e21_V_per_m2": 1.38, "asymmetry": 0.76}, "Sn2": {"Vzz_1e21_V_per_m2": 0.91, "asymmetry": 0.0}, "Se": {"Vzz_1e21_V_per_m2": -5.48, "asymmetry": 0.45}, "S1": {"Vzz_1e21_V_per_m2": -4.86, "asymmetry": 0.17, "Vzz_axis": "along c", "isotope": "33S", "quadrupole_coupling_size_MHz": 8.15, "highest_NQR_line_MHz": 4.1}, "S2": {"Vzz_1e21_V_per_m2": -5.44, "asymmetry": 0.02, "Vzz_axis": "along c", "isotope": "33S", "quadrupole_coupling_size_MHz": 9.13, "highest_NQR_line_MHz": 4.56}, "S3": {"Vzz_1e21_V_per_m2": -5.47, "asymmetry": 0.04, "Vzz_axis": "along c", "isotope": "33S", "quadrupole_coupling_size_MHz": 9.18, "highest_NQR_line_MHz": 4.59}}}, "structure": {"cell": {"a": 3.703, "b": 6.406, "c": 12.147}, "sites": [["Sn", "2a", 0, 0.0821, 0], ["Sn", "2a", 0, 0.4149, 0.4991], ["Se", "2a", 0, 0.4177, 0.1318], ["S", "2a", 0, 0.0842, 0.6188], ["S", "2a", 0, 0.7508, 0.8792], ["S", "2a", 0, 0.7502, 0.3798]], "relaxed_in": "r²SCAN+rVV10", "starting_structure": "a calculated one from the Open Quantum Materials Database"}, "ground_state": {"method": "r²SCAN+rVV10", "program": "dft", "energy_above_hull_meV_per_atom": 7, "magnetic_order": "none"}, "notes_on_the_results": {"notes": ["By Löwdin's projections, S1's p orbital along the axis of Vzz holds 1.64 electrons, and the two across it 1.46 each on average; S2's p orbital along the axis of Vzz holds 1.64 electrons, and the two across it 1.46 each on average; S3's p orbital along the axis of Vzz holds 1.64 electrons, and the two across it 1.46 each on average. These counts move charge from anions to cations, so they compare only between sites with like neighbours, and to about 0.03 electron. In our tests an imbalance of under 0.2 electron followed the gradient poorly."]}, "run_times": {"this_property": ["r²SCAN+rVV10 single point with electric field gradients (12 atoms, 150 k-points): 31 s on 4 vCPUs (AMD EPYC).", "r²SCAN+rVV10 single point (12 atoms, 150 k-points): 38 s on 4 vCPUs (AMD EPYC).", "Together these used 4.6 vCPU-minutes."]}}